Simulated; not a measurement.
{"formula": "C9H11Cl2NO2", "space_group": "C2/m", "property": "relaxed structure and formation energy", "method": {"name": "r²SCAN+rVV10", "program": "dft", "known_error": "On molecular and organic crystals with hydrogen in our tests, none with a Hubbard U, it put 14 formation energies 0.1 eV per atom below their measured enthalpies, and made volumes 5% too small, on average. Its competing phases and elements may have used any of our builds. Put on one zero, their energies agreed within 0.13 meV per atom in nine of ten, but about one magnetic run in fifty ended in another state."}, "notes": ["The hull is built from a list of measured and predicted phases of these elements, in the same method. Most of those were relaxed by a learned potential and then loosely by DFT, which in a few left the potential's cell as it was.", "The formation energy leaves out zero-point energy, which matters with so much hydrogen, and in our tests those of compounds rich in N–H bonds lay 0.06 to 0.19 eV per atom below their measured enthalpies.", "The cohesive energy is relative to free atoms, and not to free molecules.", "An organic compound can lie far above the hull and still keep, since its bonds change only over high barriers.", "The groups are judged by their atoms' distances, and leave out bonds to metals.", "A label such as C1 counts that element's sites, in the structure's order.", "The formation energy is relative to graphite, H₂ molecules, O₂ molecules, N₂ molecules and Cl₂ molecules.", "Our list of phases has no other structure of this formula, so none was compared.", "In a crystal of molecules, the gap in r²SCAN+rVV10 was typically 35 to 45% narrower than by G₀W₀ in our tests."], "structure": {"cell": {"a": 12.607, "b": 8.686, "c": 8.846, "beta": 106.62}, "sites": [["C", "4i", 0.1622, 0, 0.0403], ["C", "4i", 0.2093, 0, 0.3203], ["C", "4i", 0.2884, 0, 0.0892], ["C", "8j", 0.0412, 0.3629, 0.7526], ["C", "8j", 0.1673, 0.3575, 0.807], ["C", "8j", 0.2187, 0.3572, 0.6672], ["H", "4i", 0.0412, 0, 0.1544], ["H", "8j", 0.0091, 0.3498, 0.8547], ["H", "8j", 0.0098, 0.2678, 0.6712], ["H", "8j", 0.1536, 0.3611, 0.5551], ["H", "8j", 0.1916, 0.2529, 0.8762], ["H", "8j", 0.2314, 0.246, 0.3291], ["O", "4i", 0.1029, 0, 0.9025], ["O", "4i", 0.5, 0, 0.3316], ["N", "4i", 0.1254, 0, 0.168], ["Cl", "4i", 0.1383, 0, 0.4704], ["Cl", "4i", 0.333, 0, 0.914]], "relaxed_in": "r²SCAN+rVV10", "before_relaxation": {"source": "a measured one from the Crystallography Open Database", "space_group": "C2/m", "cell": {"a": 12.669, "b": 8.76, "c": 9.475, "beta": 107.38}, "sites": [["C", "4i", 0.1648, 0, 0.0504], ["C", "4i", 0.2087, 0, 0.3127], ["C", "4i", 0.292, 0, 0.1022], ["C", "8j", 0.0399, 0.3662, 0.7432], ["C", "8j", 0.1658, 0.3594, 0.8007], ["C", "8j", 0.2201, 0.3583, 0.6745], ["H", "4i", 0.062, 0, 0.155], ["H", "8j", 0.006, 0.355, 0.832], ["H", "8j", 0.013, 0.283, 0.674], ["H", "8j", 0.168, 0.362, 0.581], ["H", "8j", 0.187, 0.273, 0.861], ["H", "8j", 0.233, 0.23, 0.314], ["O", "4i", 0.1079, 0, 0.9211], ["O", "4i", 0.4971, 0, 0.3402], ["N", "4i", 0.1269, 0, 0.1671], ["Cl", "4i", 0.137, 0, 0.4488], ["Cl", "4i", 0.3386, 0, 0.9418]]}}, "values": {"formation_energy_eV_per_atom": -0.282, "energy_above_hull_meV_per_atom": 238, "cohesive_energy_eV_per_atom": 4.61, "band_gap_eV": 4.9, "gap_is_direct": false, "least_direct_gap_eV": 4.93, "density_g_per_cm3": 1.69, "volume_Å3_per_atom": 9.28, "magnetic_order": "none", "covalent_groups_of_non_metals_per_formula_unit": {"C9H11Cl2NO2": 1}, "dimensions_of_bonding": 0, "is_polar": false, "nearest_neighbours_Å": {"H–N": 1.03, "C–H": 1.09, "C–O": 1.23, "C–N": 1.34, "C–C": 1.52, "C–Cl": 1.79}, "neighbours": {"C1": "1 O at 1.23 Å, 1 N at 1.34 Å (O–C–N 125°) and 1 C at 1.52 Å", "C2": "1 N at 1.46 Å, 2 C at 1.52 Å and 1 Cl at 1.80 Å", "C3": "3 C (1 at 1.52 and 2 at 1.55 Å) and 1 Cl at 1.79 Å", "C4": "2 H at 1.09 and 1.10 Å (108° apart), 1 O at 1.42 Å and 1 C at 1.52 Å (O–C–C 113°)", "C5": "1 H at 1.09 Å and 3 C (1 at 1.52 and 2 at 1.55 Å)", "C6": "2 H at 1.09 Å (109° apart) and 2 C at 1.52 and 1.55 Å (C–C–C 108°)", "H1": "1 N at 1.03 Å, facing 1 O at 1.74 Å (N–H···O 170°)", "H2, H3, H4, H5 and H6": "1 C at 1.09 to 1.10 Å", "O1": "1 C at 1.23 Å", "O2": "2 C at 1.42 Å (114° apart)", "N": "1 H at 1.03 Å and 2 C at 1.34 and 1.46 Å (C–N–C 116°)", "Cl1 and Cl2": "1 C at 1.79 to 1.80 Å"}, "lowest_mixture_of_other_formulas": [{"formula": "C", "share_of_atoms": 0.34}, {"formula": "NH4Cl", "space_group": "P-43m", "share_of_atoms": 0.24, "formation_energy_eV_per_atom": -0.706, "structure_is_from": "the Materials Project"}, {"formula": "(H3O)Cl·2H2O", "space_group": "Cc", "share_of_atoms": 0.22, "formation_energy_eV_per_atom": -1.036, "structure_is_from": "the Materials Project"}, {"formula": "CH4", "space_group": "I-43m", "share_of_atoms": 0.1, "formation_energy_eV_per_atom": -0.258, "structure_is_from": "the Materials Project"}, {"formula": "(H3O)Cl", "space_group": "R3m", "share_of_atoms": 0.1, "formation_energy_eV_per_atom": -0.969, "structure_is_from": "the Materials Project"}], "energy_above_that_mixture_meV_per_atom": 238}, "measured": ["Measured at 293 K: a = 12.669 Å, b = 8.760 Å, c = 9.475 Å and β = 107.38° (Barlow et al., Acta Crystallographica C, 1992; COD 2000578). The relaxed volume is 7.5% smaller. In the measured cell, the relaxed fractional coordinates put every atom within 0.27 Å of its measured place."], "notes_on_the_results": {"notes": ["DFT reaches this structure both by itself and after a learned potential has taken the relaxation's first steps. No distortion of lower symmetry was looked for, except any that an order of spins or orbitals brings, so the crystal may be unstable against one.", "Its volume ends 8% smaller and its cell's c ends 7% shorter than in the measured structure from which it began. The calculation leaves out thermal and zero-point expansion.", "The strongest bonds, judged by their lengths, form separate C₉H₁₁O₂NCl₂ groups, and the shortest contact between those is H–O at 1.74 Å. Between atoms other than H it is O–N at 2.77 Å.", "No moments survive from a start with parallel spins.", "The band gap is indirect, from a point near k = (0.06, 0.39, −0.04) to the zone-boundary point k = (0.5, 0.5, −0.5). The least direct gap lies at a point near k = (0.03, 0.56, −0.02). Here k is in the reciprocal axes of the conventional cell."]}, "run_times": {"relaxation_and_ground_state": ["The learned potential PET-MAD, first guess at the structure, which DFT may not use (50 atoms): 27 s on 4 vCPUs (AMD EPYC).", "r²SCAN+rVV10 single point, 2 runs (50 atoms, 18 k-points, spin-polarised): 9 to 10 s each on 16 vCPUs.", "r²SCAN+rVV10 relaxation, 5 runs (50 atoms): from 8 s (24 k-points, 2 steps) to 27 s (18 k-points, 13 steps) on 16 vCPUs (AMD EPYC), summing to 82 s.", "r²SCAN+rVV10 single point with band energies, 3 runs (50 atoms, 24 k-points): from 8 s (bands at 15 k-points) to 14 s (bands at 52 k-points) on 16 vCPUs (AMD EPYC), summing to 36 s.", "Together these used 38 vCPU-minutes."]}}